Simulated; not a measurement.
{"formula": "ZnGeP2", "space_group": "I-42d", "property": "the elastic constants, and the bulk, shear and Young's moduli", "method": {"name": "small strains, starting from the crystal as relaxed in revPBE+D3", "program": "our DFT code", "run_in": "revPBE+D3", "as_run": ["Our DFT code strained the relaxed crystal, in revPBE+D3."], "in_general": "The cell is strained slightly along each independent direction, its atoms are relaxed, and the elastic constants are read from the stresses, in the ground state's own method and magnetic order. The moduli are Hill's means for a dense polycrystal at 0 K. They say how a perfect crystal gives at first, and nothing of when it yields or breaks. Our DFT code, VASP or ABINIT gives the forces and stresses, and our own scripts fit the constants to them. Outside our DFT code they also relax the atoms, and they correct VASP's stress for its cutoff."}, "notes": ["Our DFT code strained the relaxed crystal, in revPBE+D3."], "structure": {"cell": {"a": 5.401, "c": 10.64}, "sites": [["Zn", "4a", 0, 0, 0], ["Ge", "4b", 0, 0, 0.5], ["P", "8d", 0.2524, 0.25, 0.125]], "relaxed_in": "revPBE+D3", "starting_structure": "a measured one from the Crystallography Open Database"}, "values": {"bulk_modulus_in_GPa": 86, "shear_modulus_in_GPa": 51, "Young's_modulus_in_GPa": 128}, "notes_on_the_results": {"notes": ["Elastic constants in GPa (atoms relaxed under strains of about 1%, x along a and y in the plane of a and b): C₁₁ = 131, C₁₂ = 62.2, C₁₃ = 63.7, C₃₃ = 131, C₄₄ = 67.4, C₆₆ = 66.5.", "A polycrystal, by Hill's mean: bulk modulus 85.8 GPa, shear modulus 51.0 GPa, Young's modulus 128 GPa, Poisson's ratio 0.25."]}, "run_times": {"this_calculation": ["Our DFT code, revPBE+D3 relaxation in a fixed cell for the elastic constants, 4 runs (8 atoms, 147 k-points, 5 steps): 17 to 27 s each on 4 vCPUs (AMD EPYC), summing to 90 s."]}}